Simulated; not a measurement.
{"formula": "LaRhAu2", "space_group": "C2/c", "property": "orbital make-up of the electronic states", "method": {"name": "r²SCAN, with Löwdin's projections of the states", "program": "our DFT code", "known_error": "In our tests on 61 crystals, our DFT code and VASP agreed within 0.05 eV on a centre and 1 point on a share nine times in ten, but another choice of orbitals often changes a share by 10 to 60% of itself, and typically moves a centre by 0.1 eV, or by 0.3 for an early metal's d and 0.7 for a metal's p."}, "notes": ["Our DFT code projects the states on free atoms' orbitals, made orthogonal by Löwdin's method, and our own script averages over energy, so counts and shares are approximate.", "A shell's centre is the mean energy of the middle 80% of its filled states, over all its element's atoms, and its marks are the means around their 10% and 90% points. Its count includes its share of the bonds, so a formally empty shell has one too.", "Energies are from the Fermi level, and states are counted down to −12 eV, or −17 for La 5d. A shell may have gaps between its marks, so its centre is a mean and needn't be a level. Weight in a distant band can pull a mark far out, and the centre too.", "Densities of states are of both spins, and are converged to about 5%, except beside narrow peaks and in dips. Those at the Fermi level are averaged over about 0.1 eV, so beside a steep edge they take in its tail.", "The rest of the states lies in shells that aren't named, such as most elements' outer s, or in no orbital, as between the atoms. Most metals' empty p shells aren't projected on, so their neighbours' counts and shares take in part of that weight.", "The d shell of La is wide enough to take in part of the neighbours' states, so its weight in the filled states and at the Fermi level can be too high.", "The f shell of La is empty in the free atom, so its count is mixed in from other states, and its weight in the filled states and at the Fermi level depends much on the projection.", "These states are calculated without spin–orbit coupling, which would split Au 5d."], "values": {"filled_shells": {"La 5d": {"electrons_per_atom": 2.1, "centre_eV": -2.92, "lower_mark_eV": -5.7, "upper_mark_eV": -0.6}, "La 4f": {"electrons_per_atom": 0.2, "centre_eV": -2.19, "lower_mark_eV": -4.9, "upper_mark_eV": -0.5}, "Rh 4d": {"electrons_per_atom": 8.4, "centre_eV": -2.06, "lower_mark_eV": -4.6, "upper_mark_eV": -0.8}, "Au 5d": {"electrons_per_atom": 9.6, "centre_eV": -4.54, "lower_mark_eV": -5.8, "upper_mark_eV": -2.8}}, "states_at_the_fermi_level_per_eV_per_atom": 0.36, "mean_states_per_eV_per_atom_in_ranges_from_the_fermi_level": {"−1.5 to 0 eV": 0.77, "−0.3 to 0 eV": 0.38, "0 to 0.3 eV": 0.41, "0 to 1.5 eV": 0.54}, "shares_at_the_fermi_level_percent": {"Rh 4d": 28, "La 5d": 28, "Au 5d": 10, "La 4f": 3, "the rest": 31}, "states_at_the_fermi_level_per_eV_per_atom_of_its_element": {"La 5d": 0.41, "La 4f": 0.043, "Rh 4d": 0.41, "Au 5d": 0.07}}, "structure": {"cell": {"a": 5.511, "b": 13.205, "c": 5.236, "beta": 117.39}, "sites": [["La", "4e", 0, 0.1426, 0.25], ["Rh", "4e", 0, 0.7573, 0.25], ["Au", "8f", 0.1588, 0.4171, 0.0823]], "relaxed_in": "r²SCAN", "starting_structure": "a calculated one from the Alexandria database"}, "ground_state": {"method": "r²SCAN", "program": "our DFT code", "energy_above_hull_meV_per_atom": 24, "magnetic_order": "none"}, "notes_on_the_results": {"notes": ["Within 1.5 eV of the Fermi level the density of states, per eV and atom and averaged over about 0.1 eV, is highest (1.43) at the lower end of that range. Within 1.5 eV of the Fermi level it is lowest (0.35) at +1.00 eV."]}, "run_times": {"this_property": ["Our DFT code, r²SCAN single point with density of states (8 atoms, 8×8×8 k-mesh, 14×14×14 k-mesh for the density of states): 69 s on 16 vCPUs (Intel Xeon)."]}}